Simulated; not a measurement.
{"material": "amorphous Ta₀.₇Ca₀.₃O₁.₂₅N₀.₅₃ on monolayer MoS₂", "family": "amorphous insulators on monolayer channels", "design": {"channel": "MoS2", "host": "Ta", "guest": "Ca", "share": 0.3, "nitrogen": 0.3}, "what": "one periodic stack of amorphous Ta₀.₇Ca₀.₃O₁.₂₅N₀.₅₃ and monolayer MoS₂, with two interfaces", "formula": "Ca12Mo12Ta28H8N22O53S24", "method": "A stack is periodic, with one perfect trigonal prismatic sheet of 12 formula units between the two faces of a film of the insulator. The film was melted and quenched alone by the learned potential PET-MAD, with every mass set to 25 u, and four hydrogens on each face, which extra anions balance (two H₂O in an oxide). Restraints kept it within 21 Å, the anions apart, and each hydrogen on an anion near its face. That potential, with D3's dispersion, laid the sheet on the film and set the stack's height. Then r²SCAN+rVV10 relaxed its atoms for up to about eight steps at Γ, and r²SCAN at one other k-point lined up the sheet and the film's middle by the potentials at their atoms. The insulator's edges are medians over 6 cells of the glass alone, which PET-MAD quenched and r²SCAN relaxed. They are from PBE0 with 1/ε∞ of exact exchange, in one snapshot of PET-MAD's zero-point and 300 K vibrations. The sheet is cut from the 2H crystal, as r²SCAN+rVV10 relaxes that. Its edges are the free sheet's in HSE06, each moved as spin–orbit coupling moves r²SCAN's. The code is our DFT code, but for the crystal, the spin–orbit shifts and the glass's ε∞, which are VASP's.", "check_against_measurements": {"summary": "This method failed its check, against 20 barriers for holes by photoemission on MoS₂ and WS₂ of one or more layers. A change of insulator was 1.31 eV off (root mean square), where 0.5 was allowed and predicting no change gives 1.28. The values were 1.0 eV off, and the worst, one each of TiO₂ and ZnO, 2.5 eV. Three changes of channel on silica were 0.95 eV off, against 0.57. Six conduction edges by internal photoemission were from 0.4 eV too low to 1.4 eV too high. These figures are from before hydrogen was tethered to the anions in the melt. The channel's gap, which the barrier for electrons subtracts, is unchecked, as are the density, the permittivity and the bonds.", "properties": {}}, "caveats": ["The barriers rest on the dipoles of the film's faces, which the potential and the assumed amount of hydrogen set, and the standard errors leave that out. The potential feels no long-range field, and nothing keeps a film unpolarised. So a stack's barriers are for the film's middle, between faces whose own can differ by 2 eV. An insulator that is grown on a sheet may meet it quite differently, and its screening of the sheet's gap isn't included.", "A stack has a gap if r²SCAN gives it over 0.3 eV at its one k-point. The others are averaged in, and the mean is unsound if they are the majority.", "By our own rule, a cell is partly crystallised if its cations' strongest Bragg peak is over half a perfect crystal's. Glassy ones have 0.15 to 0.4 of it, and some lie between.", "The hybrid's gaps of these glasses can miss those of real films by about 2 eV either way. Silica's is 9.9 eV against a measured 8.9 (Afanas'ev and Stesmans, 2000).", "The quick quench leaves defects in some films, such as molecules of water, or silicon with under four anions."], "this_stack": {"electron_barrier_ev": 1.759, "hole_barrier_ev": 0.353, "r2scan_gap_at_one_k_point_ev": 1.342}, "mean_of_all_stacks": {"electron_barrier_ev": 1.425, "hole_barrier_ev": 0.685, "percent_with_a_gap": 100.0}, "partly_crystallised": false, "strongest_bragg_peak_of_the_cations": 0.18, "closest_pair_across_without_hydrogen": {"atoms": "S–O", "angstrom": 3.03}, "hydrogens_on_no_anion": 0, "oxygens_with_two_or_more_hydrogens": 0, "quench_ps": 14.7, "structure_from_learned_potential": {"lattice_angstrom": [[11.0, 0.0, 0.0], [-5.5, 9.526, 0.0], [0.0, 0.0, 25.319]], "sites_fractional": [["Mo", 0.163, 0.7004, 0.0707], ["S", 0.8291, 0.3681, 0.0087], ["S", 0.8301, 0.3682, 0.1316], ["Mo", 0.3306, 0.0343, 0.0709], ["S", 0.997, 0.7001, 0.0087], ["S", 0.9948, 0.6993, 0.1314], ["Mo", 0.1646, 0.2017, 0.0704], ["S", 0.8302, 0.8661, 0.008], ["S", 0.8262, 0.8632, 0.1296], ["Mo", 0.3306, 0.534, 0.0705], ["S", 0.9986, 0.2012, 0.0086], ["S", 0.9969, 0.2037, 0.1297], ["Mo", 0.4968, 0.8665, 0.0704], ["S", 0.1643, 0.535, 0.0089], ["S", 0.1631, 0.533, 0.1318], ["Mo", 0.4967, 0.3669, 0.0707], ["S", 0.1645, 0.0345, 0.0092], ["S", 0.1628, 0.035, 0.1319], ["Mo", 0.6611, 0.6979, 0.069], ["S", 0.3301, 0.3678, 0.0098], ["S", 0.3299, 0.3681, 0.1324], ["Mo", 0.8301, 0.0334, 0.0692], ["S", 0.4951, 0.6998, 0.0083], ["S", 0.4974, 0.7003, 0.1313], ["Mo", 0.6635, 0.2012, 0.0702], ["S", 0.3299, 0.8675, 0.0094], ["S", 0.3304, 0.8674, 0.1323], ["Mo", 0.8287, 0.5335, 0.07], ["S", 0.4962, 0.1996, 0.0093], ["S", 0.4974, 0.2008, 0.1322], ["Mo", 0.9964, 0.8664, 0.07], ["S", 0.662, 0.5316, 0.0083], ["S", 0.6633, 0.5348, 0.1313], ["Mo", 0.9964, 0.3685, 0.0694], ["S", 0.6631, 0.0341, 0.0088], ["S", 0.6654, 0.0353, 0.1311], ["O", 0.3501, 0.3569, 0.6831], ["O", 0.6042, 0.2128, 0.8397], ["Ta", 0.1058, 0.0149, 0.2646], ["N", 0.3038, 0.6987, 0.2544], ["O", 0.572, 0.3416, 0.2614], ["Ta", 0.6306, 0.8228, 0.6263], ["O", 0.0389, 0.9859, 0.7237], ["Ca", 0.8683, 0.0705, 0.733], ["O", 0.6351, 0.3266, 0.4474], ["O", 0.4929, 0.6807, 0.366], ["Ta", 0.5357, 0.7412, 0.7477], ["O", 0.7236, 0.847, 0.7652], ["Ta", 0.2501, 0.2866, 0.3661], ["O", 0.3602, 0.209, 0.5971], ["O", 0.6246, 0.6757, 0.6782], ["Ta", 0.4997, 0.7681, 0.2868], ["N", 0.9934, 0.2982, 0.6866], ["O", 0.8807, 0.3332, 0.4369], ["Ca", 0.6603, 0.1326, 0.4232], ["O", 0.7218, 0.5977, 0.4841], ["Ta", 0.5658, 0.2308, 0.6092], ["N", 0.9038, 0.5379, 0.5243], ["O", 0.2413, 0.6627, 0.4119], ["O", 0.0934, 0.2064, 0.5992], ["O", 0.8764, 0.2603, 0.9031], ["Ca", 0.7749, 0.122, 0.2699], ["O", 0.3615, 0.0664, 0.3759], ["O", 0.568, 0.3069, 0.6743], ["Ta", 0.4149, 0.9407, 0.5361], ["Ta", 0.3054, 0.8663, 0.4031], ["Ta", 0.5794, 0.4976, 0.2962], ["N", 0.4869, 0.8143, 0.5691], ["Ta", 0.2873, 0.3291, 0.6109], ["N", 0.4746, 0.5509, 0.7655], ["O", 0.4568, 0.0228, 0.618], ["Ta", 0.3694, 0.6102, 0.5482], ["N", 0.3569, 0.0076, 0.8163], ["O", 0.4491, 0.8086, 0.7981], ["Ta", 0.3436, 0.858, 0.6598], ["Ca", 0.8658, 0.7597, 0.7395], ["Ta", 0.0704, 0.6376, 0.5711], ["O", 0.3996, 0.8687, 0.3353], ["O", 0.7077, 0.9006, 0.3233], ["Ca", 0.1017, 0.9772, 0.5811], ["Ta", 0.5482, 0.4742, 0.7148], ["Ta", 0.5379, 0.0133, 0.8157], ["O", 0.0879, 0.1196, 0.4042], ["N", 0.7707, 0.6262, 0.3175], ["O", 0.5894, 0.91, 0.2398], ["O", 0.6347, 0.4197, 0.5751], ["N", 0.347, 0.049, 0.2667], ["Ca", 0.7236, 0.3288, 0.7521], ["N", 0.4329, 0.9271, 0.4582], ["Ta", 0.8599, 0.995, 0.3675], ["Ta", 0.93, 0.7361, 0.3569], ["O", 0.1126, 0.8515, 0.2364], ["Ca", 0.9925, 0.4119, 0.3561], ["O", 0.1672, 0.485, 0.8493], ["N", 0.9424, 0.0201, 0.2313], ["O", 0.7358, 0.2308, 0.6152], ["O", 0.9508, 0.9165, 0.5097], ["O", 0.2035, 0.2067, 0.2917], ["Ta", 0.4782, 0.1902, 0.3202], ["Ta", 0.081, 0.9848, 0.456], ["O", 0.9224, 0.4486, 0.8011], ["O", 0.5155, 0.1438, 0.5326], ["O", 0.9154, 0.5763, 0.3976], ["N", 0.0015, 0.9306, 0.3229], ["Ta", 0.1826, 0.9773, 0.762], ["N", 0.4873, 0.816, 0.6835], ["N", 0.4971, 0.5961, 0.2637], ["O", 0.1143, 0.745, 0.3319], ["Ca", 0.2309, 0.3644, 0.7682], ["O", 0.8755, 0.8293, 0.4095], ["O", 0.3278, 0.3859, 0.4333], ["Ta", 0.2491, 0.8259, 0.2774], ["Ca", 0.228, 0.455, 0.2534], ["O", 0.7671, 0.9955, 0.429], ["N", 0.3999, 0.2905, 0.8943], ["O", 0.2296, 0.0988, 0.4964], ["Ca", 0.1777, 0.6687, 0.7988], ["Ta", 0.1477, 0.5073, 0.6636], ["N", 0.3021, 0.5245, 0.6209], ["O", 0.1301, 0.8538, 0.428], ["N", 0.2201, 0.4347, 0.3509], ["O", 0.6625, 0.0893, 0.76], ["O", 0.38, 0.4326, 0.5461], ["N", 0.1589, 0.6848, 0.6458], ["O", 0.9972, 0.2226, 0.7981], ["O", 0.7387, 0.536, 0.7259], ["Ta", 0.7702, 0.602, 0.5548], ["Ta", 0.4272, 0.2097, 0.8286], ["Ta", 0.35, 0.5727, 0.4099], ["N", 0.2229, 0.8478, 0.5544], ["Ca", 0.4478, 0.3044, 0.494], ["Ca", 0.7084, 0.799, 0.4777], ["O", 0.2127, 0.551, 0.7345], ["O", 0.2067, 0.6009, 0.5269], ["O", 0.9814, 0.3728, 0.2643], ["Ta", 0.9832, 0.3494, 0.8411], ["O", 0.4557, 0.644, 0.4767], ["N", 0.287, 0.939, 0.7106], ["N", 0.4533, 0.3523, 0.3476], ["O", 0.2454, 0.1651, 0.7964], ["O", 0.6844, 0.7208, 0.5719], ["O", 0.6399, 0.1837, 0.3328], ["O", 0.9128, 0.1729, 0.3428], ["O", 0.0618, 0.7999, 0.789], ["O", 0.5153, 0.3323, 0.7712], ["O", 0.6208, 0.9932, 0.8805], ["Ta", 0.921, 0.239, 0.62], ["O", 0.9441, 0.7187, 0.5956], ["N", 0.7845, 0.001, 0.6329], ["Ta", 0.8229, 0.458, 0.4559], ["N", 0.0117, 0.4342, 0.5977], ["H", 0.952, 0.0605, 0.1945], ["H", 0.8497, 0.9275, 0.2328], ["H", 0.3759, 0.078, 0.2282], ["H", 0.9594, 0.428, 0.2407], ["H", 0.4731, 0.3405, 0.9226], ["H", 0.7853, 0.1753, 0.9034], ["H", 0.3149, 0.3001, 0.9019], ["H", 0.6108, 0.9046, 0.8908]]}, "structure_after_r2scan": {"lattice_angstrom": [[11.0, 0.0, 0.0], [-5.5, 9.526, 0.0], [0.0, 0.0, 25.319]], "sites_fractional": [["Mo", 0.1337, 0.7191, 0.0692], ["S", 0.8002, 0.3864, 0.0068], ["S", 0.8008, 0.3861, 0.1305], ["Mo", 0.3013, 0.0519, 0.069], ["S", 0.9673, 0.7191, 0.0072], ["S", 0.9659, 0.7182, 0.1306], ["Mo", 0.1337, 0.2186, 0.0694], ["S", 0.8003, 0.8848, 0.0064], ["S", 0.7961, 0.8821, 0.129], ["Mo", 0.3, 0.5528, 0.0687], ["S", 0.9687, 0.219, 0.0072], ["S", 0.9658, 0.2201, 0.1297], ["Mo", 0.4678, 0.8857, 0.0684], ["S", 0.1335, 0.553, 0.0069], ["S", 0.1328, 0.5515, 0.1307], ["Mo", 0.4668, 0.3851, 0.0694], ["S", 0.1341, 0.0522, 0.0075], ["S", 0.1353, 0.0517, 0.1307], ["Mo", 0.6316, 0.7171, 0.0678], ["S", 0.2999, 0.3851, 0.0077], ["S", 0.2997, 0.3863, 0.1313], ["Mo", 0.7999, 0.0519, 0.068], ["S", 0.4655, 0.7182, 0.0063], ["S", 0.4671, 0.719, 0.1301], ["Mo", 0.6344, 0.2194, 0.0687], ["S", 0.3002, 0.8854, 0.007], ["S", 0.3025, 0.8854, 0.1305], ["Mo", 0.7999, 0.5523, 0.0687], ["S", 0.4673, 0.2187, 0.0075], ["S", 0.4678, 0.2184, 0.1309], ["Mo", 0.9665, 0.8848, 0.0689], ["S", 0.6322, 0.5499, 0.0068], ["S", 0.6336, 0.5527, 0.1305], ["Mo", 0.9668, 0.3861, 0.0682], ["S", 0.6341, 0.0533, 0.0066], ["S", 0.6345, 0.053, 0.13], ["O", 0.3636, 0.3512, 0.6808], ["O", 0.5847, 0.1736, 0.8534], ["Ta", 0.1068, 0.0164, 0.2651], ["N", 0.3095, 0.7039, 0.2527], ["O", 0.575, 0.3573, 0.2718], ["Ta", 0.6402, 0.8216, 0.6281], ["O", 0.0225, 0.9642, 0.7308], ["Ca", 0.874, 0.0571, 0.7384], ["O", 0.6402, 0.3292, 0.4467], ["O", 0.5043, 0.6471, 0.3606], ["Ta", 0.5218, 0.716, 0.7434], ["O", 0.7093, 0.8317, 0.7615], ["Ta", 0.2351, 0.2753, 0.3673], ["O", 0.3891, 0.2108, 0.5924], ["O", 0.6059, 0.6538, 0.6766], ["Ta", 0.5034, 0.7677, 0.2849], ["N", 0.0231, 0.2966, 0.6905], ["O", 0.8822, 0.3324, 0.4385], ["Ca", 0.6647, 0.1339, 0.4287], ["O", 0.7449, 0.5993, 0.4867], ["Ta", 0.5902, 0.2289, 0.6099], ["N", 0.9267, 0.5385, 0.524], ["O", 0.2585, 0.6618, 0.4104], ["O", 0.1137, 0.1964, 0.6015], ["O", 0.8754, 0.2783, 0.9023], ["Ca", 0.7806, 0.1186, 0.2764], ["O", 0.374, 0.0589, 0.3792], ["O", 0.5681, 0.2921, 0.6743], ["Ta", 0.4479, 0.9405, 0.5393], ["Ta", 0.3154, 0.8639, 0.4051], ["Ta", 0.5663, 0.5064, 0.3073], ["N", 0.5231, 0.8132, 0.5628], ["Ta", 0.3077, 0.323, 0.6086], ["N", 0.495, 0.5362, 0.7683], ["O", 0.4968, 0.0242, 0.6176], ["Ta", 0.3894, 0.6054, 0.5459], ["N", 0.3707, 0.0003, 0.7987], ["O", 0.4504, 0.7961, 0.7955], ["Ta", 0.338, 0.8517, 0.6511], ["Ca", 0.8632, 0.7406, 0.7563], ["Ta", 0.0858, 0.6151, 0.5734], ["O", 0.4063, 0.8607, 0.3356], ["O", 0.7071, 0.903, 0.3284], ["Ca", 0.1226, 0.9624, 0.5906], ["Ta", 0.5607, 0.4663, 0.7132], ["Ta", 0.5478, 0.0022, 0.8149], ["O", 0.0881, 0.1059, 0.4101], ["N", 0.7633, 0.6314, 0.3233], ["O", 0.6036, 0.9077, 0.2387], ["O", 0.6635, 0.4217, 0.5787], ["N", 0.3566, 0.0542, 0.272], ["Ca", 0.754, 0.3274, 0.7306], ["N", 0.438, 0.9193, 0.4618], ["Ta", 0.8621, 0.9892, 0.3725], ["Ta", 0.9308, 0.7328, 0.3583], ["O", 0.1266, 0.8626, 0.2345], ["Ca", 0.9933, 0.4111, 0.3588], ["O", 0.1671, 0.4803, 0.8468], ["N", 0.9431, 0.0251, 0.2322], ["O", 0.7654, 0.2454, 0.6291], ["O", 0.9642, 0.9023, 0.5161], ["O", 0.2006, 0.2081, 0.2907], ["Ta", 0.4886, 0.1983, 0.3247], ["Ta", 0.088, 0.9716, 0.4604], ["O", 0.9294, 0.4365, 0.7911], ["O", 0.5578, 0.1444, 0.5318], ["O", 0.9203, 0.5731, 0.3972], ["N", 0.0037, 0.9275, 0.3231], ["Ta", 0.1897, 0.969, 0.7531], ["N", 0.4887, 0.8128, 0.6787], ["N", 0.4945, 0.5933, 0.2608], ["O", 0.1112, 0.7385, 0.3296], ["Ca", 0.2437, 0.357, 0.776], ["O", 0.8849, 0.829, 0.4129], ["O", 0.3105, 0.3767, 0.4353], ["Ta", 0.2538, 0.8284, 0.2785], ["Ca", 0.2261, 0.4532, 0.2558], ["O", 0.7717, 0.9923, 0.434], ["N", 0.3828, 0.279, 0.8821], ["O", 0.2442, 0.0793, 0.4988], ["Ca", 0.1991, 0.6671, 0.795], ["Ta", 0.1748, 0.498, 0.6657], ["N", 0.3229, 0.5203, 0.6171], ["O", 0.1369, 0.8425, 0.4296], ["N", 0.2194, 0.4318, 0.3504], ["O", 0.6849, 0.0962, 0.7649], ["O", 0.3966, 0.4279, 0.5426], ["N", 0.1612, 0.6609, 0.6514], ["O", 0.0052, 0.2116, 0.8035], ["O", 0.7563, 0.5385, 0.7156], ["Ta", 0.7947, 0.6052, 0.5584], ["Ta", 0.4402, 0.1996, 0.8218], ["Ta", 0.3593, 0.564, 0.4088], ["N", 0.263, 0.8421, 0.5716], ["Ca", 0.4518, 0.2891, 0.4939], ["Ca", 0.7202, 0.7983, 0.4851], ["O", 0.2679, 0.5576, 0.7333], ["O", 0.2274, 0.6009, 0.525], ["O", 0.9773, 0.3668, 0.2666], ["Ta", 0.9832, 0.3455, 0.8382], ["O", 0.4723, 0.6387, 0.4731], ["N", 0.2648, 0.9468, 0.6877], ["N", 0.4379, 0.3397, 0.3546], ["O", 0.2622, 0.1586, 0.7853], ["O", 0.7066, 0.7172, 0.5771], ["O", 0.6517, 0.1913, 0.3363], ["O", 0.9278, 0.1702, 0.3479], ["O", 0.0836, 0.7898, 0.7833], ["O", 0.557, 0.3301, 0.7719], ["O", 0.6137, 0.957, 0.8804], ["Ta", 0.9394, 0.2278, 0.6256], ["O", 0.9706, 0.7105, 0.5973], ["N", 0.7973, 0.0028, 0.6357], ["Ta", 0.8283, 0.4616, 0.4571], ["N", 0.0357, 0.4213, 0.5974], ["H", 0.954, 0.0713, 0.1966], ["H", 0.8523, 0.9309, 0.2314], ["H", 0.383, 0.0875, 0.2337], ["H", 0.9492, 0.4206, 0.2447], ["H", 0.4504, 0.3355, 0.9114], ["H", 0.7827, 0.1968, 0.9036], ["H", 0.2834, 0.2482, 0.8935], ["H", 0.6149, 0.8699, 0.8819]]}, "definitions": "The barrier for holes is the channel's valence edge less the insulator's, and that for electrons is the insulator's conduction edge less the channel's. By our own rule, the glass's valence edge passes over one filled level for every 20 anions, which in oxides usually puts it 0.2 to 0.7 eV under the highest, and with nitrogen can put it further. Its conduction edge passes over up to as many empty levels that are spread over fewer than ten atoms.", "run_times": ["r²SCAN and HSE06 on the channel in our DFT code, 2 runs (3 to 12 atoms): 8 to 30 s each on 16 vCPUs (AMD EPYC, Intel Xeon).", "melt, quench and vibrations of the glass with PET-MAD, 6 runs (103 atoms): 1,207 to 2,504 s each on 4 vCPUs (AMD EPYC, Intel Xeon).", "r²SCAN relaxation of the glass in our DFT code, 6 runs (103 atoms): 112 to 318 s each on 16 vCPUs (AMD EPYC, Intel Xeon).", "levels of the glass in our DFT code, once with HSE06 and twice with dielectric-dependent PBE0, 6 runs (103 atoms): 246 to 1,634 s each on 16 vCPUs (AMD EPYC, Intel Xeon).", "melt and quench of the film with PET-MAD, 16 runs (123 atoms): 855 to 2,671 s each on 4 vCPUs (AMD EPYC, Intel Xeon).", "relaxation of the sheet on the film with PET-MAD and D3, 16 runs (159 atoms): 214 to 642 s each on 4 vCPUs (AMD EPYC, Intel Xeon).", "r²SCAN+rVV10 relaxation of the stack in our DFT code, 16 runs (159 atoms): 57 to 133 s each on 16 vCPUs (AMD EPYC, Intel Xeon)."]}